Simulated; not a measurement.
{"molecule": "TaF5(C2H4)", "what": "The cross section and rate for the ionisation of (ethylene)pentafluorotantalum by electrons, with its polarisability, in the gas", "formula": "C2H4F5Ta", "ligands": {"C2H4": "ethylene"}, "about": "Each species is calculated as one molecule in vacuum, in its lowest form found. Molecules are chosen to fill series, and some have never been made.", "series": ["The ions of TaF5L (L neutral), in the gas"], "method": {"structure": "The lowest form found of the neutral, a singlet, from starts that the learned potential OrbMol-v2 proposed. It was relaxed in ωB97X-D3(BJ), in PySCF.", "cross_section": "The binary-encounter-Bethe (BEB) model of Kim and Rudd (Phys. Rev. A 50, 3954), a formula with no fitted constant, on the binding and kinetic energies of Hartree–Fock orbitals from PySCF 2.15.1. Those are in def2-TZVP. The level with the largest share (98%) of the orbital that ωB97X-D3(BJ)'s ion lacks is moved to ωB97M-V's vertical ionisation energy, as is any that lies above that, and the others keep Hartree–Fock's energies, which are often too deep. The rates depend strongly on those levels, so they're rougher than the peak. It's the total over all the ions that a collision gives, but leaves out excitation followed by autoionisation. Orbitals of like energies are listed together. Atoms beyond Ne have that basis uncontracted, and SBKJC core potentials, after Huo and Kim (Chem. Phys. Lett. 319, 576). Ionisation from those cores is left out.", "on_G₀W₀'s_levels": "The same sum, on ωB97X-D3(BJ)'s orbitals in that basis, with their binding energies from PySCF's G₀W₀ (density-fitted, by analytic continuation), and with no level moved. Each estimates a band of the photoelectron spectrum, without spin–orbit coupling, though beyond about 20 eV a real band often breaks up into satellites. Levels that DFT puts deeper than 40 eV only keep DFT's energies, and are marked so. A level's make-up is Löwdin's, in the free atoms' orbitals.", "dipole_and_polarisability": "ωB97M-V without its VV10 term, in PySCF, with all electrons in x2c-TZVPPall and diffuse functions. The polarisability is the electronic part alone, from the dipole in small static fields."}, "checks_against_measurements": ["On 1 measured peak cross section of a transition metal's compound, BEB on Hartree–Fock's levels is off by 0.30 Å² (2.0%), but that is too few to judge. BEB on G₀W₀'s levels is off by 9.7%.", "The rates, and the cross sections away from the peak, aren't checked.", "On 23 measured first photoelectron bands of transition metals' compounds (mostly closed shells), G₀W₀ is off by a mean of 0.25 eV (2.6%) and at most 0.7 eV, which passes the limit of 5% that was set beforehand. Their deeper levels aren't checked.", "On 16 measured polarisabilities (of hydrides, halides, three metallocenes and OsO4), ωB97M-V is off by a mean of 0.31 Å³ (3.6%), which passes the limit of 6% that was set beforehand, as do its trends. It had no case like this one, so this counts as unchecked."], "vertical_ionisation_energy_eV": {"ωB97M-V": 11.91, "PBE0-D3(BJ)": 11.79, "r²SCAN-D4": 11.57, "B2GP-PLYP-D3(BJ)": 11.95}, "Hartree–Fock_orbitals_[binding_eV,kinetic_eV,electrons]": [[12.4, 31.9, 2, "moved to the ionisation energy"], [15.2, 29.5, 2], [16.9, 89.3, 2], [17.3, 56.4, 2], [17.6, 85.2, 8], [17.7, 68.1, 2], [18.2, 81.8, 4], [18.3, 72.4, 2], [19.0, 46.2, 2], [19.6, 74.9, 6], [19.7, 60.9, 2], [20.3, 78.7, 4], [23.1, 34.4, 2], [30.0, 40.5, 2], [41.9, 107.6, 4], [43.1, 104.7, 6], [54.6, 47.9, 6], [93.2, 36.3, 2], [307.2, 435.9, 4], [715.7, 1013.4, 10]], "BEB_cross_section_Å²": {"12 eV": 0.00739, "15 eV": 0.273, "20 eV": 1.39, "30 eV": 5.22, "50 eV": 9.4, "70 eV": 11.2, "100 eV": 11.9, "200 eV": 10.9, "500 eV": 7.11, "1000 eV": 4.51}, "its_peak": {"eV": 110, "Å²": 12.0}, "BEB_rate_coefficient_for_Maxwellian_electrons_m³_per_s": {"kT = 2 eV": {"value": 4.5e-17, "with_the_methods'_highest_and_lowest_ionisation_energies": [4.4e-17, 5.3e-17]}, "kT = 3 eV": {"value": 5.9e-16, "with_the_methods'_highest_and_lowest_ionisation_energies": [5.8e-16, 6.5e-16]}, "kT = 5 eV": {"value": 6.2e-15, "with_the_methods'_highest_and_lowest_ionisation_energies": [6.2e-15, 6.5e-15]}, "kT = 10 eV": {"value": 4.9e-14, "with_the_methods'_highest_and_lowest_ionisation_energies": [4.9e-14, 5e-14]}}, "on_G₀W₀'s_levels": {"G₀W₀_levels_[binding_eV,kinetic_eV,electrons,make-up]": [[12.1, 38.5, 2, "80% C 2p"], [14.3, 31.0, 2, "50% C 2p, 46% H 1s"], [14.4, 91.0, 2, "99% F 2p"], [15.1, 87.2, 10, "98% F 2p"], [15.6, 70.6, 2, "76% F 2p"], [15.6, 84.1, 4, "96% F 2p"], [16.3, 42.3, 2, "58% C 2p, 21% H 1s"], [17.0, 69.2, 6, "75% F 2p"], [17.1, 80.4, 2, "89% F 2p"], [17.5, 79.1, 4, "80% F 2p"], [17.8, 32.6, 2, "55% C 2p, 22% H 1s"], [21.0, 35.1, 2, "35% H 1s, 34% C 2s"], [26.1, 41.2, 2, "65% C 2s, 21% H 1s"], [36.0, 109.9, 4, "94% F 2s"], [36.9, 105.9, 6, "85% F 2s"], [48.9, 46.9, 6, "94% Ta 5p", "DFT's"], [83.2, 36.6, 2, "98% Ta 5s", "DFT's"], [281.0, 435.4, 4, "99% C 1s", "DFT's"], [674.0, 1012.9, 10, "100% F 1s", "DFT's"]], "BEB_cross_section_Å²": {"15 eV": 0.269, "20 eV": 2.6, "30 eV": 7.24, "50 eV": 11.9, "70 eV": 13.8, "100 eV": 14.5, "200 eV": 12.9, "500 eV": 8.32, "1000 eV": 5.25}, "its_peak": {"eV": 102, "Å²": 14.5}, "BEB_rate_coefficient_for_Maxwellian_electrons_m³_per_s": {"kT = 2 eV": 6.3e-17, "kT = 3 eV": 9.1e-16, "kT = 5 eV": 9.3e-15, "kT = 10 eV": 6.8e-14}, "agreement": "Its first level, at 12.14 eV, is 2% above ωB97M-V's vertical ionisation energy. Its peak is 21% above that on Hartree–Fock's levels, and its rate at kT = 3 eV is 53% above theirs."}, "in_ωB97M-V": {"dipole_moment_D": 2.86, "mean_polarisability_Å³": 9.77}, "atoms_in_ωB97X-D3(BJ)_Å": "Ta 0.000 0.000 0.000; F -0.950 1.588 0.362; F -1.586 -0.964 0.298; F 1.577 0.876 0.527; F 0.020 0.194 -1.834; F 0.945 -1.631 0.040; C 0.318 -0.859 2.679; C -0.380 0.274 2.791; H 1.402 -0.860 2.703; H -0.176 -1.820 2.581; H -1.465 0.273 2.789; H 0.113 1.233 2.911", "run_times": ["ωB97X-D3(BJ) relaxations of a neutral species, with its vibrations, and its single points in four functionals and with spin–orbit coupling, and its ions at that structure, its Hartree–Fock orbitals and its dipole in small fields, in PySCF (12 atoms): 1,458 s on 8 vCPUs (AMD EPYC).", "ωB97X-D3(BJ) single points of a neutral and its cation, with the neutral's Hartree–Fock orbitals and G0W0 levels, in PySCF (12 atoms): 59 s on 8 vCPUs (AMD EPYC)."]}